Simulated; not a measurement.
{"formula": "Y4Se7S", "space_group": "P1", "property": "refractive index and optical absorption", "method": {"name": "r²SCAN by independent particles, moved to HSE06's gap, without excitons, local fields, phonons or spin–orbit coupling", "program": "dft", "known_error": "In our tests on 54 crystals with direct gaps over 1.2 eV, it missed the refractive index measured below the gap by 3% on average, while Abbe numbers were about a quarter too high, and absorption near the edge was often only half the measured."}, "notes": ["Local fields, which are strong in a molecule or a molecular ion, would lower the index most along its bonds, and can halve the birefringence."], "caution": "The crystal's structure or ground state is in some doubt; see the notes after the results.", "values": {"refractive_index_at_long_wavelengths": 3.53, "electronic_permittivity": 12.7, "refractive_index_at_589_nm": 4.0, "refractive_index_at_589_nm_by_polarisation": {"at 11° from b": 4.35, "at 3° from c": 3.13, "at 11° from a": 4.53}, "birefringence_at_long_wavelengths": 1.272, "birefringence_at_589_nm": 1.399, "abbe_number": null, "onset_of_direct_absorption_at_1_per_μm_eV": 1.68, "onset_above_band_gap_eV": 1.25, "onset_of_direct_absorption_at_10_per_μm_eV": 1.72, "direct_absorption_at_589_nm_per_μm": 49, "efficiency_of_an_ideal_solar_cell_0.5_μm_thick_by_direct_absorption_percent": 3.4}, "structure": {"cell": {"a": 4.058, "b": 8.234, "c": 8.212, "alpha": 90.2, "beta": 90.03, "gamma": 89.95}, "sites": [["Y", "1a", 0, 0, 0], ["Y", "1a", 0.048, 0.4998, 0.0102], ["Y", "1a", 0.4837, 0.7602, 0.56], ["Y", "1a", 0.5585, 0.2475, 0.5589], ["Se", "1a", 0.0297, 0.5008, 0.6534], ["Se", "1a", 0.0865, 0.2452, 0.2865], ["Se", "1a", 0.4632, 0.0058, 0.2798], ["Se", "1a", 0.5132, 0.753, 0.9127], ["Se", "1a", 0.5291, 0.2503, 0.9126], ["Se", "1a", 0.578, 0.5081, 0.282], ["Se", "1a", 0.9532, 0.7476, 0.2858], ["S", "1a", 0.0103, 0.0001, 0.6514]], "relaxed_in": "r²SCAN", "starting_structure": "a guess, made by putting other elements into another crystal's structure, and relaxing or resizing it with learned potentials"}, "ground_state": {"method": "r²SCAN", "program": "dft", "energy_above_hull_meV_per_atom": 34, "magnetic_order": "none"}, "notes_on_the_results": {"notes": ["Every transition is moved up by 0.42 eV, which makes the least direct gap 1.65 eV, as in HSE06. The band gap in HSE06 is 0.43 eV, and without phonons nothing is absorbed between the two.", "The transition across r²SCAN's least direct gap, at Γ, is forbidden or nearly so: its Kane energy 2|p|²/m is under 0.01 eV. The first transition at that point whose mean Kane energy is 1 eV or more lies 1.48 eV higher. But absorption is strong just above that gap, so the transition across the least direct gap doesn't describe the edge.", "Some polarisation reaches 1 per μm at 1.66 eV, and at 2.16 eV all of them do, a spread of 0.50 eV. The first polarisation lies at 14° from b and the last along c, 90° apart.", "Up to 9 eV, the mean ε₂, smoothed, has peaks of 18 at 2.0 eV and 13 at 5.0 eV.", "Light of 589 nm lies above the direct gap, so the index there is the real part of a complex one, which we haven't tested and which can change fast with the wavelength. The mean index doesn't rise from 656 nm to 486, where it is 4.62 and 3.08, so it has no Abbe number.", "The mean indices, the absorption, its onsets and the efficiency are from n and k averaged over the three principal polarisations, whose permittivities are the eigenvalues of the complex tensor. The electronic permittivity is the mean of those eigenvalues in the static limit, and so needn't be the mean index squared. At 589 nm the three polarisations have indices of 3.13, 4.37 and 4.51, and coefficients 4πk/λ of 0.36, 82 and 66 per μm. The principal polarisations aren't all linear here, so their indices differ from those of linear ones, which give the birefringence. The onsets that are given for single polarisations are for linear ones, which needn't be these. Where the polarisations differ much, a real film or powder can be far from their mean, depending on its grains' size and orientation.", "Sunlight (AM1.5G) offers 66.8 mA/cm² above the band gap of 0.43 eV, of which a film 500 nm thick on a mirror, with no reflection at its front, absorbs 23.4 by direct transitions. With only the radiative loss of a perfect absorber with that gap, a film's efficiency would be 3.4%. With so indirect a gap a real film also absorbs with a phonon's help, as silicon does, and could be far more efficient.", "The onsets share the error of HSE06's gap. In our tests on 27 semiconductors to which it gave under 1 eV, HSE06 missed the measured gap by 0.2 eV on average.", "The remaining notes are on the crystal's structure and ground state.", "In r²SCAN, a gap as narrow as this crystal's is often half the real one, or less."]}, "run_times": {"this_property": ["HSE06 single point with band energies (12 atoms, 63 k-points, bands at 5 k-points): 87 s on 16 vCPUs (AMD EPYC).", "r²SCAN single point with independent-particle optics, 2 runs (12 atoms, 108 k-points): 25 s (1 k-point for the optics, 38 empty bands) and 13 min (72 empty bands) on 16 vCPUs (AMD EPYC).", "Together these used 4.0 vCPU-hours."]}}